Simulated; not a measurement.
{"formula": "V2Ni3Pt4", "space_group": "C2/m", "property": "Bader charges", "method": {"name": "r²SCAN, with Bader's analysis of the density", "program": "our DFT code", "known_error": "In our tests on over 100 crystals, our DFT code's and VASP's mean charges of an element differed by 0.01 e in the median, and by about 0.3 e at most, in perchlorates, where our DFT code's match a calculation with all the electrons."}, "notes": ["Sites are numbered by element in the order of the structure's list, and are given only where an element's atoms differ by 0.05 e or more.", "A Bader charge is not an oxidation state: in a salt it's usually smaller, and in an alloy it also counts how the atoms share the space.", "Our own script averages the atoms' charges, and gives any maximum of the density on a bond between two like atoms of a non-metal or metalloid to those atoms.", "Electrons between the atoms, as in an electride, count as an atom's unless the density has a maximum there.", "The values leave out spin–orbit coupling."], "structure": {"cell": {"a": 8.365, "b": 3.761, "c": 7.862, "beta": 107.6}, "sites": [["V", "4i", 0.3273, 0, 0.7667], ["Ni", "2a", 0, 0, 0], ["Ni", "4i", 0.3314, 0, 0.45], ["Pt", "4i", 0.0104, 0, 0.3335], ["Pt", "4i", 0.3347, 0, 0.1115]], "relaxed_in": "r²SCAN", "starting_structure": "a calculated one from the Alexandria database"}, "values": {"mean_charges_e": {"V": 1.35, "Ni": 0.05, "Pt": -0.72}, "charges_of_unlike_sites_e": {"Ni1": 0.14, "Ni2": 0.01}, "mean_basin_volumes_Å3": {"V": 8.9, "Ni": 10.8, "Pt": 16.9}}, "ground_state": {"method": "r²SCAN", "program": "our DFT code", "energy_above_hull_meV_per_atom": 32, "magnetic_order": "none"}, "run_times": {"this_property": ["Our DFT code, r²SCAN single point with Bader charges (9 atoms, 768 k-points): 15 s on 16 vCPUs (AMD EPYC)."]}}